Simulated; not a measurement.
{"formula": "Ba4PIBr2", "space_group": "P2/m", "property": "relaxed structure and formation energy", "method": {"name": "r²SCAN+rVV10", "program": "dft"}, "notes": ["A learned potential took the relaxation's first steps, and DFT finished it. No distortion of lower symmetry was looked for, except any that an order of spins or orbitals brings, so the crystal may be unstable against one.", "The values with spin–orbit coupling rest on a further run, with no atom moved. All the others leave it out.", "The hull is built from a list of measured and predicted phases of these elements, in the same method. Most of those were relaxed by a learned potential and then loosely by DFT, which in a few left the potential's cell as it was.", "The states at the Fermi level are averaged over about 0.1 eV.", "A label such as Ba1 counts that element's sites, in the structure's order.", "Our list of phases has no other structure of this formula, so none was compared."], "structure": {"cell": {"a": 8.038, "b": 4.69, "c": 8.364, "beta": 109.21}, "sites": [["Ba", "2m", 0.2458, 0, 0.7753], ["Ba", "2n", 0.2303, 0.5, 0.2195], ["P", "1a", 0, 0, 0], ["I", "1f", 0, 0.5, 0.5], ["Br", "1e", 0.5, 0.5, 0], ["Br", "1g", 0.5, 0, 0.5]], "relaxed_in": "r²SCAN+rVV10", "before_relaxation": {"source": "a calculated one from the Alexandria database", "space_group": "P2/m", "cell": {"a": 8.21, "b": 4.736, "c": 8.531, "beta": 108.92}, "sites": [["Ba", "2m", 0.2417, 0, 0.7783], ["Ba", "2n", 0.225, 0.5, 0.215], ["P", "1a", 0, 0, 0], ["I", "1f", 0, 0.5, 0.5], ["Br", "1e", 0.5, 0.5, 0], ["Br", "1g", 0.5, 0, 0.5]]}}, "values": {"formation_energy_eV_per_atom": -1.791, "energy_above_hull_meV_per_atom": 34, "cohesive_energy_eV_per_atom": 3.9, "band_gap_eV": 0.0, "states_at_fermi_level_per_eV_per_atom": 0.41, "unenhanced_sommerfeld_coefficient_mJ_per_K2_per_mol_of_atoms": 0.96, "density_g_per_cm3": 4.83, "volume_Å3_per_atom": 37.22, "magnetic_order": "none", "formation_energy_with_spin_orbit_eV_per_atom": -1.786, "band_gap_with_spin_orbit_eV": 0.0, "states_at_fermi_level_with_spin_orbit_per_eV_per_atom": 0.41, "dimensions_of_bonding": 3, "is_polar": false, "nearest_neighbours_Å": {"Ba–P": 3.14, "Ba–Br": 3.27, "Ba–I": 3.42}, "neighbours": {"Ba1": "1 P at 3.14 Å, 3 Br (2 at 3.27 and 1 at 3.55 Å) and 2 I at 3.42 Å [BaPBr₃I₂ octahedron, angles 84 to 94°]", "Ba2": "2 P at 3.17 Å, 3 Br (1 at 3.27 and 2 at 3.52 Å) and 1 I at 3.43 Å [BaP₂Br₃I octahedron, angles 84 to 95°]", "P": "6 Ba (2 at 3.14 and 4 at 3.17 Å)", "I": "6 Ba (4 at 3.42 and 2 at 3.43 Å)", "Br1": "6 Ba at 3.27 Å", "Br2": "6 Ba (4 at 3.52 and 2 at 3.55 Å)"}, "lowest_mixture_of_other_formulas": [{"formula": "Ba3PBr2", "space_group": "Fddd", "share_of_atoms": 0.5, "formation_energy_eV_per_atom": -1.889, "structure_is_from": "Alexandria"}, {"formula": "Ba6P2I3Br", "space_group": "C2/m", "share_of_atoms": 0.25, "formation_energy_eV_per_atom": -1.744, "structure_is_from": "Alexandria"}, {"formula": "BaIBr", "space_group": "Pnma", "share_of_atoms": 0.188, "formation_energy_eV_per_atom": -2.372, "structure_is_from": "the Materials Project"}, {"formula": "Ba", "share_of_atoms": 0.062}], "energy_above_that_mixture_meV_per_atom": 34}, "notes_on_the_results": {"notes": ["Through its 1 P, 2 I and 3 Br, Ba1 shares edges with 12 Ba, and corners with 6 Ba (Ba–P/Br/I–Ba 180°). Through its 2 P, 1 I and 3 Br, Ba2 shares edges with 12 Ba, and corners with 6 Ba (Ba–P/Br/I–Ba 180°).", "The formation energy is relative to bcc Ba, black P (measured enthalpies usually start from red P or else from white P, which lies higher), solid I₂ and solid Br₂.", "No moments survive from a start with parallel spins."], "on_the_method": {"known_error": "On compounds with a large volume per atom in our tests, it missed measured formation enthalpies by 0.06 eV per atom and volumes by 1.7% on average. Its competing phases and elements may have used any of our builds. Put on one zero, their energies agreed within 0.13 meV per atom in nine of ten, but about one magnetic run in fifty ended in another state."}}, "run_times": {"relaxation_and_ground_state": ["The learned potential PET-MAD, first guess at the structure, which DFT may not use (8 atoms): 15 s on 4 vCPUs (AMD EPYC).", "r²SCAN+rVV10 single point, 2 runs (8 atoms): 18 s (120 k-points, light settings) and 24 s (32 k-points, spin-polarised) on 4 vCPUs (Intel Xeon).", "r²SCAN+rVV10 single point (8 atoms, 120 k-points, spin-polarised, light settings): 14 s on 16 vCPUs (Intel Xeon).", "r²SCAN+rVV10 relaxation, 2 runs (8 atoms): 21 s (140 k-points, 6 steps) and 22 s (324 k-points, 5 steps) on 16 vCPUs (Intel Xeon).", "r²SCAN+rVV10 single point with band energies (8 atoms, 144 k-points, bands at 236 k-points): 13 s on 16 vCPUs (AMD EPYC).", "r²SCAN+rVV10 single point with density of states (8 atoms, 72 k-points, 576-point k-mesh for the density of states): 10 s on 16 vCPUs (Intel Xeon).", "r²SCAN+rVV10+SOC single point with density of states (8 atoms, 72 k-points, 576-point k-mesh for the density of states): 30 s on 16 vCPUs (Intel Xeon).", "Together these used 33 vCPU-minutes."]}}